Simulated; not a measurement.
{"formula": "Mo3Al2GeSi3", "space_group": "C2", "property": "electric field gradients and quadrupole couplings", "method": {"name": "r²SCAN", "program": "dft", "known_error": "In our tests on 74 crystals, 83 quadrupole couplings of various elements lay typically 10% from the measured ones, and within 25% four times in five, though small ones can be far off."}, "notes": ["The gradients are for atoms at rest. Vzz is the tensor's principal value of largest size. A coupling is the size of eQVzz/h, for the isotope's tabulated quadrupole moment Q (Stone, IAEA, INDC(NDS)-0833, 2021). A site's number counts its element's sites in the structure's order."], "caution": "Some of these results are doubtful; see the notes after them.", "values": {"sites": {"Mo1": {"Vzz_1e21_V_per_m2": -5.15, "asymmetry": 0.55, "isotope": "95Mo", "quadrupole_coupling_size_MHz": 2.74, "highest_NQR_line_MHz": 0.781}, "Mo2": {"Vzz_1e21_V_per_m2": -5.46, "asymmetry": 0.49, "isotope": "95Mo", "quadrupole_coupling_size_MHz": 2.9, "highest_NQR_line_MHz": 0.835}, "Al": {"Vzz_1e21_V_per_m2": -1.64, "asymmetry": 0.15, "Vzz_axis": "at 74° to its shortest bond (to Si)", "isotope": "27Al", "quadrupole_coupling_size_MHz": 5.82, "highest_NQR_line_MHz": 1.74}, "Ge": {"Vzz_1e21_V_per_m2": -8.32, "asymmetry": 0.47, "isotope": "73Ge", "quadrupole_coupling_size_MHz": 39.4, "highest_NQR_line_MHz": 6.45}, "Si1": {"Vzz_1e21_V_per_m2": -2.46, "asymmetry": 0.5}, "Si2": {"Vzz_1e21_V_per_m2": 2.11, "asymmetry": 0.96}}}, "structure": {"cell": {"a": 4.718, "b": 8.194, "c": 6.589, "beta": 90.01}, "sites": [["Mo", "2a", 0, 0, 0], ["Mo", "4c", 0.2479, 0.2471, 0.673], ["Al", "4c", 0.2425, 0.4155, 0.3364], ["Ge", "2a", 0, 0.6606, 0], ["Si", "2a", 0, 0.3399, 0], ["Si", "4c", 0.2487, 0.0807, 0.3375]], "relaxed_in": "r²SCAN", "starting_structure": "a calculated one, made by putting other elements into a structure from the Materials Project or the Crystallography Open Database and relaxing it with the learned potential PET-OMat"}, "ground_state": {"method": "r²SCAN", "program": "dft", "energy_above_hull_meV_per_atom": 22, "magnetic_order": "none"}, "notes_on_the_results": {"notes": ["Among the atoms of Al, Vzz lies along 2 different directions.", "By Löwdin's projections, Al's p orbital along the axis of Vzz holds 0.79 electrons, and the two across it 0.70 each on average. These counts move charge from anions to cations, so they compare only between sites with like neighbours, and to about 0.03 electron. In our tests an imbalance of under 0.2 electron followed the gradient poorly.", "At Mo1, Mo2, Ge, Si1 and Si2, a coarser mesh of k-points may change the gradient by up to a quarter, or by 0.04 × 10²¹ V/m² where it is small.", "Where the asymmetry is near 1, Vzz's sign and axis say little."]}, "run_times": {"this_property": ["r²SCAN single point with electric field gradients, 2 runs (9 atoms): 21 s (1,512 k-points) and 40 s (3,000 k-points) on 16 vCPUs (AMD EPYC).", "r²SCAN single point (9 atoms, 648 k-points): 13 s on 16 vCPUs (AMD EPYC).", "Together these used 20 vCPU-minutes."]}}